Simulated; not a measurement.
{"property": "hyperfine couplings of a paramagnetic defect, as ESR and ENDOR would see them", "host": "monoclinic HfO₂", "formula": "HfO2", "defect": "S on a site of O", "symbol": "S_O", "charge": -1, "spin_S": "1/2", "lies_on": "site 2 of O's 2 kinds (3 Hf at a mean 2.08 Å in the crystal)", "method": "Every coupling is calculated by DFT, and not measured, in the plane-wave PAW program VASP 6.6.1 (a patched build), with the tensors as in Szász, Hornos, Marsman and Gali (Phys. Rev. B 88, 075202). Each is under its method's name: the screened hybrid HSE06; DD-PBE0, an unscreened hybrid with a share of 1/ε∞ = 0.22 of exact exchange (with ε∞ from r²SCAN in our DFT code); the meta-GGA r²SCAN; or the GGA PBEsol. With less exact exchange a trapped carrier tends to spread further. The cell has 144 sites, on r²SCAN's lattice from our DFT code, with the Γ point alone, a cutoff of 400 eV and the PAW files Hf_sv, O and S_GW. The starting structure and the spin came from an earlier search over sites, shapes and spins, in r²SCAN and HSE06 in our DFT code. HSE06 relaxed it at that spin, aiming at forces under 0.05 eV/Å. Each method was then made self-consistent at that one structure and spin, from HSE06's orbitals. The contact term includes VASP's perturbative term for the core's polarisation at O, which VASP finds with a GGA's potential in every method. It leaves out the frozen core's polarisation at Hf and S. No quadrupole coupling is given for Hf, as the field gradient there depends too much on the PAW file or on spin–orbit coupling. The calculation is scalar-relativistic, with no spin–orbit coupling, and so has no g shift and no orbital term. It has no vibrations either. Nuclear spins, moments and abundances are from EasySpin's table, after Stone (IAEA INDC(NDS)-0658 and 0650).", "lab_check": "Couplings of a host's own d metal, or of a guest like it, with spin in its d shell are hardly checked, and may be as poor as those of other transition metals. For transition-metal guests' own nuclei, the method missed its check against 28 measured couplings: HSE06's median error in a coupling's size was 39%, with 8 within 30%. DD-PBE0's was 39%, r²SCAN's 51% and PBEsol's 48%. Even the 16 d³ and d⁵ ions of V to Fe, which have little orbital moment, were all too small in size in HSE06, by 30 to 57%. The 5 d⁷ and d⁸ ions of Co, Ni and Cu, whose orbital term is left out, were all too large, by 15 to 216%. For nuclei other than transition-metal guests' own, the method passed its check against 73 measured couplings of 45 centres: HSE06's median error in a coupling's size was 7%, with 65 within 30%. DD-PBE0's was 7%, r²SCAN's 10% and PBEsol's 19%. HSE06's median error in 16 measured quadrupole couplings' sizes was 8%, and 58 of 71 centres had the point group of their source's model. Signs weren't checked, and many of the measured values were read from abstracts or from others' tables. Another 8 measured centres have no finished calculation.", "known_error": "In tests in HSE06 on a few centres, the largest coupling of the atom with the most spin changed by up to 7% in a cell twice as large (5 centres, in SiC, AlN, Si₃N₄ and HfO₂), by up to 3% with a higher cutoff and finer grids (9 centres), and by under 1% when relaxed further (10). In the first two of those tests, weaker couplings changed by up to 11% and 6%. All of those were at the Γ point. For five more centres in smaller cells of InGaZnO₄, In₂O₃ and ZnO, three of them at a mean-value point, the higher cutoff and finer grids changed none by over 4%. In narrower gaps the spin reaches further, and the errors are larger: for Se⁺ in Si, in PBEsol, 512 sites on a mesh changed the nearest Si's coupling by about 20%, and a weaker one by over a factor of two. Each PAW file was tested on a few small radicals or free ions, against all-electron X2C in PySCF in the same functional, with the coupling's operator by our own code. Each isotope below has VASP's error in a for the worst test with s-like spin, and for the worst with pure p or d spin, whose a comes from polarisation alone, where there was such a test. Those errors are percentages of the all-electron HSE06 value, and a positive one lies on the side away from zero. With p or d spin, much of r²SCAN's and PBEsol's difference from HSE06 in a is this error in the core's treatment, so b and the atoms' spins compare the functionals more fairly. The field gradients weren't tested in that way. Quadrupole couplings of B, Zn, Ga, Ge and In may be somewhat off. Searching 61 defects again, with three times the random moves, found a lower state at 7 of their 183 stable charges (4%).", "definitions": "Couplings are for H = S·A·I, with the state's whole spin S, and include the sign of the isotope's magnetic moment. The isotropic part a is the contact term. The axial part b is half of the dipolar principal value of largest size, so an axial tensor has a + 2b along its axis and a − b across it. At g = 2, 28.0 MHz splits a line by 1 mT. Vzz is the electric field gradient's principal value of largest size, and η is |Vxx − Vyy|/|Vzz|. In the methods other than HSE06, b and Vzz are from the principal values whose axes lie nearest to HSE06's. An atom's spin is the net spin, in electrons, of all the space that is nearer to it than to any other atom, so a vacancy's is shared among its neighbours. The parts by angular momentum are those within its PAW sphere, which misses much of a diffuse orbital and can take in some of a neighbour's. Places are in Å from the defect's middle. They and the axes are in the Cartesian frame of the primitive cell below. A small v is a vacancy.", "notes": ["Spin lies in the d shell of Hf. Except in high-spin d⁵ and octahedral d³, the missing orbital term can change its couplings by up to a factor of three, or even their sign."], "structure_in_HSE06": {"in_words": "One S lies 0.66 Å from a 3-fold site of O, with 3 Hf at 2.37 to 2.52 Å and 7 O at 2.66 to 2.99 Å.", "atoms_as_element_x_y_z_spin": ["S 0.00 0.00 0.00 0.01", "Hf -1.11 2.07 0.28 0.00", "Hf 2.19 -0.93 -0.26 0.33", "Hf -0.52 -0.35 -2.44 0.01", "O 0.88 -2.47 0.44 0.05", "O -2.10 0.86 -1.46 0.00", "O -0.38 1.46 2.30 0.00", "O -1.65 -1.93 -1.27 0.00", "O 1.26 -1.39 -2.14 0.01", "O -2.62 0.80 1.19 0.00", "O 2.65 0.71 1.19 0.01"]}, "spin_on_all_atoms_by_element": {"HSE06": {"Hf": 0.67, "O": 0.32, "S": 0.01}, "DD-PBE0": {"Hf": 0.67, "O": 0.32, "S": 0.01}, "r²SCAN": {"Hf": 0.67, "O": 0.32, "S": 0.01}, "PBEsol": {"Hf": 0.65, "O": 0.34, "S": 0.01}}, "isotopes": {"³³S": {"I": "3/2", "γ/2π_MHz/T": 3.272, "Q_barn": -0.0678, "natural_abundance_percent": 0.76, "tests_on_radicals": {"with s-like spin": {"all_electron_a_in_HSE06_MHz": 230, "VASP's_error_percent": {"HSE06": 1, "r²SCAN": -3, "PBEsol": 3}}, "with pure p spin": {"all_electron_a_in_HSE06_MHz": 34.3, "VASP's_error_percent": {"HSE06": -1, "r²SCAN": -18, "PBEsol": 18}}, "VASP's_error_in_b_in_HSE06_percent": 0}}, "¹⁷⁷Hf": {"I": "7/2", "γ/2π_MHz/T": 1.728, "Q_barn": 3.37, "natural_abundance_percent": 18.6, "tests_on_radicals": {"with pure d spin": "none", "with s-like spin": {"all_electron_a_in_HSE06_MHz": 511, "VASP's_error_percent": {"HSE06": 10, "r²SCAN": 10, "PBEsol": 12}}, "VASP's_error_in_b_in_HSE06_percent": -7}}, "¹⁷O": {"I": "5/2", "γ/2π_MHz/T": -5.774, "Q_barn": -0.0256, "natural_abundance_percent": 0.038, "tests_on_radicals": {"with s-like spin": {"all_electron_a_in_HSE06_MHz": -275, "VASP's_error_percent": {"HSE06": 3, "r²SCAN": 15, "PBEsol": 6}}, "with pure p spin": {"all_electron_a_in_HSE06_MHz": -58.8, "VASP's_error_percent": {"HSE06": 5, "r²SCAN": 69, "PBEsol": 19}}, "VASP's_error_in_b_in_HSE06_percent": 2}}}, "about_the_shells": "No symmetry was imposed on the runs. The approximate point group has those of the crystal's operations that keep the nearby atoms within 0.07 Å (0.2 Å in a flexible network, if its bonds match), and the main spins and their couplings within 15%, in HSE06 or on a mesh if one was run. Spins and tensors are averaged over it, since the supercell and its k-point often have less symmetry than the defect. Where they split like nuclei by more than that, the group found is too low. A shell is the nuclei of one element that lie about as far from the defect's middle and whose principal values match within about 5% of the largest, by symmetry or by chance. Its values are their mean, and its place, neighbours and axis are those of one of them. Only the defect's own atoms, those with the most spin and the most strongly coupled are given, and none that lies nearly as close to the defect's image in the next cell. The values are for one frozen structure, whose spin can be gathered on fewer atoms than ESR finds. A real centre that hops or tunnels between like distortions shows their average, and one on another of the host's sites may differ.", "approximate_point_group": "C1", "shells": [{"nucleus": "³³S", "count": 1, "role": "the defect's own", "place_Å": "0.00 0.00 0.00", "from_the_nearest_atom_with_the_most_spin_Å": 2.39, "neighbours": "3 Hf at 2.37 to 2.52 Å and 2 O at 2.66 to 2.70 Å", "spin_on_each_atom": {"HSE06": 0.014, "DD-PBE0": 0.014, "r²SCAN": 0.014, "PBEsol": 0.014}, "spin_in_its_sphere_in_HSE06": {"s": -0.001, "p": -0.004, "d": 0.004}, "isotropic_a_MHz": {"HSE06": -3.72, "DD-PBE0": -3.54, "r²SCAN": -2.8, "PBEsol": -2.47}, "axial_b_MHz": {"HSE06": -0.21, "DD-PBE0": -0.2, "r²SCAN": -0.15, "PBEsol": -0.2}, "principal_values_in_HSE06_MHz": [-4.13, -3.69, -3.34], "quadrupole_coupling_eQVzz/h_MHz": {"HSE06": -6.96, "DD-PBE0": -6.98, "r²SCAN": -6.83, "PBEsol": -7.17}, "η_in_HSE06": 0.22}, {"nucleus": "¹⁷⁷Hf", "count": 1, "role": "the one with the most spin in HSE06", "place_Å": "2.19 -0.93 -0.26", "neighbours": "6 O at 2.14 to 2.26 Å and 1 S at 2.39 Å", "spin_on_each_atom": {"HSE06": 0.326, "DD-PBE0": 0.32, "r²SCAN": 0.293, "PBEsol": 0.249}, "spin_in_its_sphere_in_HSE06": {"s": 0.002, "p": 0.003, "d": 0.294}, "isotropic_a_MHz": {"HSE06": -26.5, "DD-PBE0": -23.5, "r²SCAN": -26.5}, "axial_b_MHz": {"HSE06": 6.3, "DD-PBE0": 6.43, "r²SCAN": 4.44, "PBEsol": 5.59}, "principal_values_in_HSE06_MHz": [-39.0, -26.7, -13.9]}, {"nucleus": "¹⁷⁷Hf", "count": 1, "place_Å": "4.14 -3.34 0.18", "from_the_nearest_atom_with_the_most_spin_Å": 3.13, "neighbours": "7 O at 2.06 to 2.27 Å", "spin_on_each_atom": {"HSE06": 0.174, "DD-PBE0": 0.174, "r²SCAN": 0.168, "PBEsol": 0.151}, "spin_in_its_sphere_in_HSE06": {"s": 0.001, "p": 0.003, "d": 0.15}, "isotropic_a_MHz": {"HSE06": -22.4, "DD-PBE0": -21.2, "r²SCAN": -29.1, "PBEsol": -12.3}, "axial_b_MHz": {"HSE06": 6.01, "DD-PBE0": 6.14, "r²SCAN": 5.23, "PBEsol": 5.58}, "principal_values_in_HSE06_MHz": [-30.7, -26.2, -10.4], "axis_of_b_in_HSE06": "0.97 -0.23 0.06"}, {"nucleus": "¹⁷⁷Hf", "count": 1, "place_Å": "4.58 -5.48 -2.42", "from_the_nearest_atom_with_the_most_spin_Å": 5.58, "neighbours": "7 O at 2.05 to 2.26 Å", "spin_on_each_atom": {"HSE06": 0.006, "DD-PBE0": 0.006, "r²SCAN": 0.007, "PBEsol": 0.009}, "spin_in_its_sphere_in_HSE06": {"d": 0.005}, "isotropic_a_MHz": {"HSE06": 12.4, "DD-PBE0": 12.7, "r²SCAN": 11.9, "PBEsol": 14.8}, "axial_b_MHz": {"HSE06": -0.31, "DD-PBE0": -0.31, "r²SCAN": -0.31, "PBEsol": -0.39}, "principal_values_in_HSE06_MHz": [12.8, 12.5, 11.8], "axis_of_b_in_HSE06": "0.66 -0.02 0.75"}, {"nucleus": "¹⁷O", "count": 1, "place_Å": "3.74 -1.91 -1.36", "from_the_nearest_atom_with_the_most_spin_Å": 2.14, "neighbours": "4 Hf at 2.13 to 2.27 Å", "spin_on_each_atom": {"HSE06": 0.075, "DD-PBE0": 0.075, "r²SCAN": 0.071, "PBEsol": 0.067}, "spin_in_its_sphere_in_HSE06": {"p": 0.014}, "isotropic_a_MHz": {"HSE06": 0.6, "DD-PBE0": 0.54, "r²SCAN": -4.1, "PBEsol": 1.64}, "core's_part_of_a_in_HSE06_MHz": 2.85, "axial_b_MHz": {"HSE06": -6.16, "DD-PBE0": -6.14, "r²SCAN": -5.76, "PBEsol": -5.2}, "principal_values_in_HSE06_MHz": [-11.7, 7.97, 5.55], "axis_of_b_in_HSE06": "0.57 0.71 -0.41", "quadrupole_coupling_eQVzz/h_MHz": {"HSE06": -0.35, "DD-PBE0": -0.34, "r²SCAN": -0.28, "PBEsol": -0.25}, "η_in_HSE06": 0.55}, {"nucleus": "¹⁷⁷Hf", "count": 1, "place_Å": "4.59 -0.29 -2.45", "from_the_nearest_atom_with_the_most_spin_Å": 3.31, "neighbours": "7 O at 2.05 to 2.24 Å", "spin_on_each_atom": {"HSE06": 0.035, "DD-PBE0": 0.035, "r²SCAN": 0.039, "PBEsol": 0.043}, "spin_in_its_sphere_in_HSE06": {"s": 0.001, "d": 0.034}, "isotropic_a_MHz": {"HSE06": 9.14, "DD-PBE0": 9.37, "r²SCAN": 4.67, "PBEsol": 9.61}, "axial_b_MHz": {"HSE06": -0.59, "DD-PBE0": -0.62, "r²SCAN": -0.56, "PBEsol": -0.89}, "principal_values_in_HSE06_MHz": [10.1, 9.38, 7.96], "axis_of_b_in_HSE06": "-0.16 0.42 0.89"}, {"nucleus": "¹⁷⁷Hf", "count": 1, "place_Å": "3.72 -0.29 2.81", "from_the_nearest_atom_with_the_most_spin_Å": 3.49, "neighbours": "7 O at 2.05 to 2.24 Å", "spin_on_each_atom": {"HSE06": 0.013, "DD-PBE0": 0.014, "r²SCAN": 0.016, "PBEsol": 0.018}, "spin_in_its_sphere_in_HSE06": {"d": 0.013}, "isotropic_a_MHz": {"HSE06": 7.07, "DD-PBE0": 7.02, "r²SCAN": 3.75, "PBEsol": 4.44}, "axial_b_MHz": {"HSE06": -0.34, "DD-PBE0": -0.35, "r²SCAN": -0.35, "PBEsol": -0.47}, "principal_values_in_HSE06_MHz": [7.64, 7.19, 6.38], "axis_of_b_in_HSE06": "0.55 -0.51 0.66"}, {"nucleus": "¹⁷O", "count": 1, "place_Å": "0.88 -2.47 0.44", "from_the_nearest_atom_with_the_most_spin_Å": 2.15, "neighbours": "3 Hf at 2.02 to 2.15 Å", "spin_on_each_atom": {"HSE06": 0.053, "DD-PBE0": 0.053, "r²SCAN": 0.048, "PBEsol": 0.046}, "spin_in_its_sphere_in_HSE06": {"p": 0.003}, "isotropic_a_MHz": {"HSE06": -2.37, "DD-PBE0": -2.55, "r²SCAN": -5.87, "PBEsol": -1.38}, "core's_part_of_a_in_HSE06_MHz": 0.73, "axial_b_MHz": {"HSE06": -2.41, "DD-PBE0": -2.39, "r²SCAN": -2.11, "PBEsol": -1.76}, "principal_values_in_HSE06_MHz": [-7.19, 0.45, -0.37], "axis_of_b_in_HSE06": "-0.49 0.77 0.40", "quadrupole_coupling_eQVzz/h_MHz": {"HSE06": 1.66, "DD-PBE0": 1.61, "r²SCAN": 1.46, "PBEsol": 1.24}, "η_in_HSE06": 0.68}], "agreement_between_methods": {"about": "Each is against HSE06. The overlap is 1 − Σ|s − s′|/Σ(|s| + |s′|) over all atoms, and is 1 where their spins are the same. The counts and the mean are over the shells above that have a principal value of 5 MHz or more in HSE06, and the mean is of the changes' sizes, in the principal value whose axis lies nearest to that of HSE06's largest. DD-PBE0 has nearly HSE06's share of exact exchange in this host, so their agreement is little test.", "DD-PBE0": {"overlap_of_the_atoms'_spins": 0.99, "shells_with_the_same_sign_of_a": "7 of 7", "same_strongest_shell": true, "mean_change_in_the_largest_principal_value_percent": 3}, "r²SCAN": {"overlap_of_the_atoms'_spins": 0.95, "shells_with_the_same_sign_of_a": "6 of 7", "same_strongest_shell": false, "mean_change_in_the_largest_principal_value_percent": 27}, "PBEsol": {"overlap_of_the_atoms'_spins": 0.88, "shells_with_the_same_sign_of_a": "7 of 7", "same_strongest_shell": false, "mean_change_in_the_largest_principal_value_percent": 31}}, "host_crystal": {"space_group": "P2_1/c", "primitive_cell_Å": ["5.1136 0.0000 -0.0068", "0.0000 5.1816 0.0000", "-0.8647 0.0000 5.2237"], "supercell_matrix": [[-1, 2, -1], [1, 2, 1], [2, -1, -1]], "nearest_image_Å": 12.4}, "run_times": ["a rough start in PBEsol or PBEsol+U, an HSE06 relaxation, and the couplings in HSE06 and then in the three other methods, in VASP (144 atoms): 7,733 s on 16 vCPUs (AMD EPYC)."]}